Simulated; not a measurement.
{"formula": "MgTiCo4", "space_group": "F-43m", "property": "Bader charges", "method": {"name": "r²SCAN, with Bader's analysis of the density", "program": "our DFT code", "known_error": "In our tests on over 100 crystals, our DFT code's and VASP's mean charges of an element differed by 0.01 e in the median, and by about 0.3 e at most, in perchlorates, where our DFT code's match a calculation with all the electrons."}, "notes": ["A Bader charge is not an oxidation state: in a salt it's usually smaller, and in an alloy it also counts how the atoms share the space.", "Our own script averages the atoms' charges, and gives any maximum of the density on a bond between two like atoms of a non-metal or metalloid to those atoms.", "Electrons between the atoms, as in an electride, count as an atom's unless the density has a maximum there.", "The remaining notes are on the crystal's structure and ground state.", "r²SCAN puts the magnetic metals Cr, Fe and Co too low in energy beside many of their compounds, so one that has been made can seem unstable, most of all where that element is among its competing phases.", "r²SCAN can give a metal moments that are too large, or that the real one lacks, and can choose the wrong order."], "values": {"mean_charges_e": {"Mg": 1.58, "Ti": 1.3, "Co": -0.72}, "mean_basin_volumes_Å3": {"Mg": 5.3, "Ti": 11.1, "Co": 15.0}}, "structure": {"cell": {"a": 6.738}, "sites": [["Mg", "4a", 0, 0, 0], ["Ti", "4c", 0.25, 0.25, 0.25], ["Co", "16e", 0.6246, 0.6246, 0.6246]], "relaxed_in": "r²SCAN", "starting_structure": "a calculated one from the Alexandria database"}, "ground_state": {"method": "r²SCAN", "program": "our DFT code", "energy_above_hull_meV_per_atom": 26, "magnetic_order": "ferrimagnetic"}, "run_times": {"this_property": ["Our DFT code, r²SCAN single point with Bader charges (6 atoms, 11×11×11 k-mesh, spin-polarised): 43 s on 4 vCPUs (AMD EPYC)."]}}